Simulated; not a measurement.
{"formula": "BaAl2O4", "space_group": "P6_3", "property": "effective masses", "method": {"name": "r²SCAN without spin–orbit coupling or phonons, as the bare bands' conductivity masses, averaged over each edge's carriers at 300 K", "program": "The DFT code and BoltzTraP2 26.3.1", "known_error": "We have no test on bands as narrow as its holes', whose masses depend strongly on the functional, and whose real carriers often hop as small polarons, while in our tests the electrons' masses of 12 semiconductors were 8% off HSE06's."}, "notes": ["A carrier's mass is the harmonic mean over directions.", "The distance to the next band is the least at one k-point, among the states within 0.1 eV of the edge.", "The remaining notes are on the crystal's structure and ground state.", "The gap in r²SCAN is typically 20 to 30% too narrow, by our tests."], "caution": "Some of these results are doubtful; see the notes after them.", "structure": {"cell": {"a": 10.458, "c": 8.789}, "sites": [["Ba", "2a", 0, 0, 0], ["Ba", "6c", 0.0077, 0.5009, 0.0121], ["Al", "2b", "1/3", "2/3", 0.2018], ["Al", "2b", "1/3", "2/3", 0.8009], ["Al", "6c", 0.1539, 0.3281, 0.7048], ["Al", "6c", 0.1552, 0.3311, 0.3181], ["O", "2b", "1/3", "2/3", 1.0013], ["O", "6c", -0.0031, 0.8197, 0.7342], ["O", "6c", -0.0004, 0.3136, 0.8006], ["O", "6c", 0.1112, 0.3212, 0.5114], ["O", "6c", 0.1818, 0.6846, 0.7439], ["O", "6c", 0.1792, 0.5009, 0.2565]], "relaxed_in": "r²SCAN", "starting_structure": "a measured one from the Crystallography Open Database"}, "values": {"electron_mass_mₑ": 0.47, "electron_masses_by_direction_mₑ": {"in the ab plane": 0.46, "along c": 0.49}, "electron_density_of_states_mass_mₑ": 0.46, "effective_density_of_conduction_states_at_300_K_per_cm3": 7.9e+18, "conduction_bottom_at": "Γ", "distance_to_the_next_conduction_band_eV": 1.11, "hole_mass_mₑ": 6.7, "hole_masses_by_direction_mₑ": {"in the ab plane": 27, "along c": 2.7}, "hole_density_of_states_mass_mₑ": 7.8, "effective_density_of_valence_states_at_300_K_per_cm3": 5.5e+20, "valence_top_at": "K", "distance_to_the_next_valence_band_eV": 0.0}, "ground_state": {"method": "r²SCAN", "program": "dft", "energy_above_hull_meV_per_atom": 0, "magnetic_order": "none"}, "notes_on_the_results": {"notes": ["A check of the slopes at some points suggests that the interpolation makes the holes about 9% too light."]}, "run_times": {"this_property": ["r²SCAN single point with band energies, 5 runs (56 atoms, 3×3×3 k-mesh): from 25 s (bands at 12 k-points) to 3.0 min (bands at 320 k-points) on 16 vCPUs, summing to 9.6 min.", "BoltzTraP2, band interpolation and Boltzmann transport (56 atoms, 13 bands, 211 irreducible k-points): 4 s on 4 vCPUs (AMD EPYC).", "Together these used 2.6 vCPU-hours."]}}